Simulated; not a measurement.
{"material": "amorphous As₂₄Ga₈Se₆₈", "family": "infrared chalcogenide glasses", "design": {"base": "Se", "second": "Ga", "second_percent": 8, "third": "As", "third_percent": 24, "fourth": null, "fourth_percent": 0}, "nominal_atomic_percent": {"As": 24.0, "Ga": 8.0, "Se": 68.0}, "method": "One cell of this glass, which learned potentials quenched from the melt and DFT then relaxed. One cell's values scatter about the glass's. The melts were cooled under a load, which was chosen to bring six trial glasses near their measured densities. So fast a quench leaves more disorder than a real glass has, and the composition may really crystallise or unmix. VASP then calculated the cells in r²SCAN+rVV10 at one k-point, without spin. A cell counts as relaxed if no force is over 0.15 eV/Å. A learned potential proposes how the ions follow a strain or a field, and directions in which it slides are pinned. That can leave one cell's modulus a fifth too high. The moduli are Voigt's averages, an upper bound. Neighbours are counted within 0.4 Å of the sum of their covalent radii but not across four-membered rings, and their means are over the atoms. The mean bond length averages each kind of bond's median. The formation energy is from the elements' crystals and molecules, whose runs had their own cutoff and k-meshes, with no correction. The electrons' responses are plain r²SCAN's. The spectrum is of independent electrons on a finer mesh, with the empty bands raised by HSE06's shift. Tauc's line is fitted where α is 100,000 to 400,000 per cm. The index is at 1550 nm, from that spectrum alone. The index leaves out the defects' absorption, below the Tauc gap or under 0.25 eV in r²SCAN. A nearly gapless cell's index can be a fifth from the others'.", "check_against_measurements": {"summary": "Against measurements on chalcogenide films and glasses, this method's mean error, and its root-mean-square error in a change, were: density 3% low and 4% (32 cases, and 1 with no value); Young's modulus 14% low and 20% (32 cases); index 7% high and 11% (18 cases); dielectric constant κ 4% high and 24% (8 cases, and 2 with no value); Tauc gap 22% low and 29% (27 cases). Over amorphous materials of all sorts, they were 1% high and 2% for 50 bond lengths, and 1% high and 13% for 53 coordination numbers. Between like materials the Tauc gap did no better than predicting no change. There were too few cases to judge dielectric constant κ. No formation energy or thermal conductivity was compared.", "properties": {"density": {"bar": "met", "least_change_taken_as_resolved": "10%"}, "Young's modulus": {"bar": "missed, with an error in a change of 20%, against a bar of 13% and 44% for predicting no change", "least_change_taken_as_resolved": "22%"}, "refractive index": {"bar": "missed, with an error in a change of 11%, against a bar of 3.5% and 22% for predicting no change", "least_change_taken_as_resolved": "13%"}, "mean bond length": {"bar": "missed, with an error in a change of 2.7% among films, against a bar of 2% and 22% for predicting no change", "least_change_taken_as_resolved": "4%"}, "mean coordination number": {"bar": "missed, with an error in a change of 13% (15% among films), against a bar of 10% and 69% for predicting no change", "least_change_taken_as_resolved": "17%"}}, "failed": {"Tauc gap, between like materials": "an error in a change of 29%, against a bar of 9% and 24% for predicting no change"}}, "atoms_in_the_cell": {"As": 24, "Ga": 8, "Se": 68}, "density_g_per_cm3": 4.409, "youngs_modulus_gpa": 14.855, "mean_coordination": 2.46, "mean_bond_length_angstrom": 2.411, "formation_energy_ev_per_atom": -0.116, "bulk_modulus_gpa": 12.139, "shear_modulus_gpa": 5.731, "failures": [], "structure_from_the_learned_potential": {"cubic_cell_side_angstrom": 14.162, "positions_angstrom": {"As": [[11.036, 9.009, 1.121], [11.626, 4.843, 4.039], [11.394, 0.758, 11.327], [0.179, 8.037, 8.608], [1.255, 13.501, 4.666], [8.581, 10.888, 2.912], [4.312, 10.481, 13.689], [3.964, 7.66, 8.474], [5.379, 9.167, 2.57], [2.166, 4.711, 0.66], [5.948, 3.278, 8.167], [6.438, 0.59, 1.674], [2.738, 12.006, 11.016], [5.742, 4.853, 10.907], [13.956, 7.258, 1.591], [11.013, 3.96, 12.918], [3.51, 2.018, 3.386], [8.938, 0.195, 13.647], [11.554, 7.484, 10.203], [2.868, 3.281, 11.677], [6.247, 4.806, 2.131], [3.153, 1.302, 8.32], [8.308, 8.682, 11.669], [9.11, 13.881, 8.544]], "Ga": [[14.152, 10.533, 3.797], [13.229, 7.364, 5.1], [4.561, 6.504, 5.203], [7.994, 5.165, 4.744], [6.491, 10.018, 5.882], [11.392, 12.771, 3.707], [7.754, 11.062, 8.941], [4.526, 11.838, 8.043]], "Se": [[4.49, 8.968, 4.807], [11.536, 0.091, 9.051], [9.021, 1.259, 11.52], [0.507, 12.465, 10.281], [6.471, 5.877, 6.423], [9.348, 10.537, 10.664], [7.013, 3.143, 3.72], [10.208, 10.792, 13.854], [12.279, 3.036, 11.122], [2.481, 4.662, 9.686], [9.967, 2.856, 2.038], [6.253, 11.41, 2.591], [8.639, 1.016, 6.58], [10.064, 4.64, 5.813], [12.638, 13.496, 1.772], [3.568, 13.848, 3.904], [8.093, 2.206, 0.654], [10.39, 7.787, 8.08], [5.295, 8.269, 13.399], [12.5, 1.643, 5.797], [12.454, 13.429, 5.763], [9.364, 11.899, 7.328], [1.25, 1.979, 2.483], [7.708, 5.265, 12.256], [4.491, 1.836, 1.13], [1.648, 11.264, 5.344], [13.101, 9.325, 10.243], [9.061, 13.198, 3.49], [5.889, 8.797, 11.189], [13.217, 5.994, 9.313], [13.554, 5.042, 5.49], [11.809, 10.444, 4.04], [0.621, 0.23, 13.085], [8.347, 2.963, 7.833], [2.888, 13.775, 12.74], [13.861, 2.025, 7.611], [8.378, 6.969, 9.107], [2.993, 9.867, 8.456], [6.028, 12.515, 9.778], [6.785, 9.067, 8.071], [1.845, 2.495, 6.665], [12.344, 5.98, 13.168], [4.138, 5.554, 3.045], [2.455, 13.235, 7.843], [0.899, 3.678, 13.051], [5.837, 2.483, 10.511], [7.844, 6.481, 2.748], [0.87, 8.227, 3.611], [5.633, 12.181, 5.965], [12.882, 8.906, 6.872], [0.695, 4.246, 2.519], [13.677, 12.446, 12.427], [10.348, 7.117, 13.821], [2.664, 6.536, 6.738], [8.545, 9.483, 4.842], [2.286, 10.117, 12.455], [3.306, 10.048, 1.664], [8.107, 9.708, 13.953], [1.76, 7.029, 0.219], [2.592, 6.902, 10.396], [4.402, 4.717, 12.88], [9.159, 5.046, 10.443], [5.146, 1.388, 6.963], [6.605, 13.739, 13.617], [11.331, 7.196, 3.598], [0.524, 12.56, 2.38], [11.729, 2.415, 0.535], [13.323, 9.265, 0.447]]}}, "structure_relaxed_by_dft": {"cubic_cell_side_angstrom": 14.276, "positions_angstrom": {"As": [[11.139, 9.134, 1.063], [11.752, 4.905, 4.037], [11.435, 0.939, 11.609], [0.139, 7.939, 8.422], [1.16, 13.594, 4.606], [8.434, 11.251, 3.044], [4.301, 10.578, 13.91], [3.991, 7.597, 8.436], [5.403, 9.561, 2.8], [2.18, 4.775, 0.527], [6.01, 3.337, 8.152], [6.636, 0.756, 1.984], [2.665, 12.22, 11.303], [5.769, 4.773, 10.981], [14.1, 7.327, 1.472], [11.15, 4.12, 13.177], [3.42, 1.957, 3.27], [9.188, 0.328, 14.068], [11.851, 7.084, 10.226], [2.811, 3.269, 11.662], [6.144, 4.814, 2.014], [3.199, 1.282, 8.24], [8.293, 8.958, 11.918], [9.37, 13.946, 8.827]], "Ga": [[14.16, 10.632, 3.707], [13.291, 7.453, 4.978], [4.769, 6.63, 5.165], [8.033, 5.066, 4.528], [6.634, 9.962, 6.043], [11.473, 12.878, 3.802], [8.042, 11.004, 8.872], [4.132, 11.744, 7.941]], "Se": [[4.532, 9.171, 5.013], [11.689, 0.148, 9.349], [9.068, 1.328, 11.853], [0.434, 12.328, 10.452], [6.813, 6.168, 6.249], [9.34, 10.77, 10.852], [6.567, 3.22, 3.789], [10.242, 11.022, 14.121], [12.201, 3.226, 11.209], [2.585, 4.616, 9.649], [10.962, 3.158, 2.405], [6.109, 11.866, 3.299], [8.793, 0.919, 6.839], [10.076, 4.199, 5.536], [12.616, 13.654, 1.819], [3.456, 13.889, 3.833], [8.394, 2.195, 1.134], [10.313, 7.6, 8.291], [5.284, 8.364, 13.604], [12.609, 1.593, 5.881], [12.585, 13.485, 5.873], [9.722, 12.009, 7.48], [1.205, 1.964, 2.246], [7.622, 5.167, 12.524], [4.587, 1.711, 1.131], [1.469, 11.344, 5.339], [13.27, 9.02, 10.284], [9.144, 13.414, 3.81], [5.887, 8.95, 11.413], [13.416, 5.782, 8.991], [13.71, 5.095, 5.367], [11.806, 10.491, 3.887], [0.26, 0.233, 13.029], [8.411, 3.024, 7.756], [2.547, 13.892, 13.099], [14.006, 2.1, 7.637], [8.438, 7.011, 9.603], [2.908, 9.809, 8.585], [6.199, 12.744, 8.814], [6.852, 9.081, 8.236], [1.866, 2.5, 6.652], [12.445, 6.187, 13.233], [4.276, 6.096, 2.898], [2.36, 13.353, 7.695], [0.869, 3.817, 13.013], [5.932, 2.438, 10.422], [8.089, 6.182, 2.421], [0.825, 8.332, 3.541], [5.982, 12.348, 6.323], [12.791, 8.841, 6.837], [0.817, 4.259, 2.466], [13.602, 12.43, 12.542], [10.432, 7.363, 13.642], [2.833, 6.442, 6.659], [8.574, 9.573, 4.777], [2.312, 10.219, 12.631], [3.306, 10.19, 1.795], [8.148, 9.946, 14.235], [1.814, 7.132, 0.174], [2.613, 6.882, 10.324], [4.421, 4.553, 12.946], [9.249, 5.119, 10.864], [5.144, 1.53, 6.836], [7.047, 13.563, 0.004], [11.35, 7.17, 3.508], [0.408, 12.671, 2.307], [12.278, 2.7, 0.553], [13.436, 9.357, 0.353]]}}, "run_times": ["melt and quench on a learned NEP in LAMMPS, and an anneal on PET-MAD-S 1.6, 6 runs (100 atoms): 1,511 to 1,777 s each on 4 vCPUs (AMD EPYC).", "r²SCAN+rVV10 relaxation in VASP, 6 runs (100 atoms): 509 to 2,290 s each on 16 vCPUs (AMD EPYC, Intel Xeon).", "a step, with no result, 4 runs: 116 to 149 s each on 16 vCPUs (AMD EPYC).", "r²SCAN+rVV10 elastic constants in VASP, 6 runs (100 atoms): 901 to 1,495 s each on 16 vCPUs (AMD EPYC, Intel Xeon).", "HSE06 levels in VASP, 4 runs (100 atoms): 248 to 2,254 s each on 16 vCPUs (AMD EPYC).", "r²SCAN optical spectrum in VASP, 4 runs (100 atoms): 608 to 1,051 s each on 16 vCPUs (AMD EPYC, Intel Xeon)."]}